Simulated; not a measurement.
{"formula": "W2CrRh9", "space_group": "P4/mmm", "property": "magnetic moments under pressure", "method": {"name": "r²SCAN, from cells of slightly less and more volume with the shape and atoms relaxed, at 0 K", "program": "dft", "known_error": "In our tests of r²SCAN on three strongly magnetic metals, the net moment's fall with pressure was within 12% of the measured one in two of them, but three times too small in YFe₂, and in 29 crystals whose d ln m/d ln V was 1 or more, another meta-GGA found no magnetic order in half, and typically differed by a factor of two in the rest."}, "notes": ["The values leave out spin–orbit coupling.", "The remaining notes are on the crystal's structure and ground state.", "r²SCAN puts the magnetic metals Cr, Fe and Co too low in energy beside many of their compounds, so one that has been made can seem unstable, most of all where that element is among its competing phases.", "r²SCAN can give a metal moments that are too large, or that the real one lacks, and can choose the wrong order."], "caution": "The crystal's structure or ground state is in some doubt; see the notes after the results.", "structure": {"cell": {"a": 3.827, "c": 11.445}, "sites": [["W", "2g", 0, 0, 0.3278], ["Cr", "1a", 0, 0, 0], ["Rh", "1c", 0.5, 0.5, 0], ["Rh", "2e", 0, 0.5, 0.5], ["Rh", "2h", 0.5, 0.5, 0.3347], ["Rh", "4i", 0, 0.5, 0.1695]], "relaxed_in": "r²SCAN", "starting_structure": "a calculated one from the Alexandria database"}, "values": {"log_moment_slope_with_log_volume": 1.38, "hydrostatic_bulk_modulus_GPa": 272}, "ground_state": {"method": "r²SCAN", "program": "dft", "energy_above_hull_meV_per_atom": 15, "magnetic_order": "ferromagnetic", "kind_of_order_is_decided_in_this_method": false}, "notes_on_the_results": {"notes": ["With 2% less and more volume (steps of 0.02 in ln V), and the shape and atoms relaxed, in the same magnetic order, the pressure changes by +5.73 and −5.16 GPa, which is a bulk modulus of 272 GPa. Each 1% of volume changes a by 0.33% and c by 0.33%.", "The integral of the spin density's size, which is 0.36 μB per atom, changes by −2.81% when squeezed and by +2.73% when stretched, so d ln m/d ln V is 1.38. The net moment changes by −0.048 and +0.047 μB per formula unit.", "The remaining notes are on the crystal's structure and ground state.", "The magnetic order is undecided, since the lowest states are too close to rank with confidence."]}, "run_times": {"this_property": ["r²SCAN relaxation in a fixed cell, 5 runs (12 atoms, 486 k-points, spin-polarised): from 28 s (2 steps) to 57 s (4 steps) on 16 vCPUs (Intel Xeon), summing to 3.1 min."]}}